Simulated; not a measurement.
{"material": "amorphous Ti₀.₆Ta₀.₄O₂.₂ on Si", "family": "amorphous insulators on silicon, germanium and other cubic channels", "design": {"channel": "Si", "host": "Ti", "guest": "Ta", "share": 0.4, "nitrogen": 0}, "what": "one cell of amorphous Ti₀.₆Ta₀.₄O₂.₂", "formula": "Ta12Ti18O66", "method": "Quenched from the melt with the learned potential PET-MAD, which also gave the vibrations, and relaxed with its cell in r²SCAN (our DFT code). The gap with vibrations is from one snapshot, so its difference from the gap at rest is noisy. A gap is at Γ. It passes over one filled level for every 20 anions, and up to as many empty ones that are spread over fewer than ten atoms. The optical permittivity is from r²SCAN in VASP.", "check_against_measurements": {"summary": "This method failed its check, against internal photoemission from one group on 12 channels and photoemission from seven groups on silicon. Between channels, a change in the insulator's conduction edge over the channel's valence edge was 0.68 eV off (root mean square), where 0.5 was allowed and predicting no change gives 0.70. A change of insulator was 0.69 eV off for electrons, against 0.64, and 0.87 for holes, against 0.92. Without silica, both were about twice as far off as predicting no change. Against internal photoemission, the conduction edges of insulators other than silica lay 0.5 eV too low on silicon, on average, and 0.5 eV too high on germanium. Barriers for holes were 0.7 eV too high on average, and Al₂O₃'s and HfO₂'s on silicon 0.9 to 2.3 eV too high. Nine of the alloy channels weren't compared, SiGe among them. The channel's gap, which the barrier for electrons subtracts, is unchecked, as are the density, the permittivity and the bonds.", "properties": {}}, "caveats": ["By our own rule, a cell is partly crystallised if its cations' strongest Bragg peak is over half a perfect crystal's. Glassy ones have 0.15 to 0.4 of it, and some lie between.", "The hybrid's gaps of these glasses can miss those of real films by about 2 eV either way. Silica's is 9.9 eV against a measured 8.9 (Afanas'ev and Stesmans, 2000)."], "quench_ps": 14.1, "partly_crystallised": false, "density_g_cm3": 5.227, "optical_permittivity_zz": 4.563, "gap_ev": {"r2scan": 3.559, "hse06": 4.732, "dielectric_dependent_pbe0": 5.203, "dielectric_dependent_pbe0_with_vibrations": 4.789}, "cations": {"Ta": {"anions_around": 5.75, "median_bond_angstrom": 1.985}, "Ti": {"anions_around": 5.444, "median_bond_angstrom": 1.93}}, "largest_force_left_ev_angstrom": 0.25, "structure_from_learned_potential": {"lattice_angstrom": [[11.18, 0.0, 0.0], [0.0, 11.18, 0.0], [0.0, 0.0, 11.18]], "sites_fractional": [["O", 0.5227, 0.1026, 0.1504], ["Ti", 0.2281, 0.6936, 0.7068], ["O", 0.3097, 0.6431, 0.9801], ["O", 0.1767, 0.3079, 0.8674], ["Ti", 0.6543, 0.8546, 0.2621], ["Ti", 0.1507, 0.632, 0.3991], ["O", 0.6095, 0.492, 0.2804], ["O", 0.0992, 0.0317, 0.8855], ["O", 0.6399, 0.9115, 0.103], ["O", 0.8239, 0.5752, 0.2252], ["Ta", 0.3838, 0.8206, 0.394], ["O", 0.2951, 0.0168, 0.0879], ["Ti", 0.9057, 0.8204, 0.0894], ["O", 0.5589, 0.1243, 0.6005], ["O", 0.6426, 0.2011, 0.3421], ["Ta", 0.9821, 0.1375, 0.2014], ["Ta", 0.8284, 0.8735, 0.5946], ["O", 0.88, 0.7182, 0.6553], ["Ti", 0.5291, 0.7699, 0.6686], ["O", 0.7792, 0.2154, 0.746], ["O", 0.6105, 0.345, 0.8351], ["Ta", 0.1639, 0.6559, 0.0774], ["O", 0.1539, 0.2361, 0.4649], ["O", 0.3503, 0.1468, 0.5147], ["O", 0.0967, 0.0693, 0.3028], ["O", 0.0327, 0.1705, 0.7248], ["O", 0.7398, 0.4709, 0.9802], ["O", 0.0684, 0.1678, 0.0626], ["O", 0.1344, 0.4963, 0.0267], ["O", 0.9948, 0.662, 0.3858], ["Ta", 0.4487, 0.9583, 0.1161], ["O", 0.3805, 0.399, 0.9719], ["O", 0.1533, 0.9882, 0.5436], ["O", 0.4322, 0.8484, 0.5511], ["O", 0.5824, 0.348, 0.106], ["O", 0.9148, 0.2554, 0.5247], ["O", 0.4675, 0.8604, 0.9763], ["O", 0.8529, 0.8341, 0.4414], ["O", 0.4721, 0.8334, 0.2339], ["Ti", 0.0538, 0.2109, 0.8867], ["Ta", 0.5477, 0.4462, 0.6893], ["Ta", 0.6698, 0.2056, 0.1676], ["O", 0.9051, 0.5031, 0.7887], ["O", 0.816, 0.1042, 0.1992], ["O", 0.5569, 0.6221, 0.6124], ["Ti", 0.6597, 0.8696, 0.9337], ["O", 0.9811, 0.4741, 0.5512], ["Ti", 0.1246, 0.9916, 0.7152], ["Ti", 0.801, 0.391, 0.8505], ["O", 0.2073, 0.6397, 0.2314], ["O", 0.145, 0.468, 0.3853], ["O", 0.6954, 0.171, 0.9965], ["O", 0.3424, 0.9872, 0.3413], ["O", 0.273, 0.0717, 0.7276], ["O", 0.9903, 0.2857, 0.2854], ["Ti", 0.8892, 0.1505, 0.6418], ["Ta", 0.0387, 0.3462, 0.4358], ["O", 0.7905, 0.3326, 0.1851], ["O", 0.4165, 0.3319, 0.6909], ["O", 0.5464, 0.4266, 0.5162], ["Ta", 0.5813, 0.5658, 0.4225], ["O", 0.4909, 0.1316, 0.826], ["O", 0.4872, 0.5383, 0.8178], ["O", 0.9442, 0.9758, 0.673], ["O", 0.5407, 0.5962, 0.0269], ["O", 0.3825, 0.7371, 0.7568], ["Ta", 0.8617, 0.5515, 0.6318], ["O", 0.665, 0.8545, 0.6225], ["O", 0.9199, 0.2979, 0.9136], ["O", 0.1455, 0.8343, 0.7376], ["O", 0.5986, 0.7554, 0.8281], ["O", 0.7633, 0.5775, 0.4775], ["O", 0.6871, 0.9908, 0.8377], ["Ti", 0.4559, 0.6868, 0.9194], ["O", 0.8156, 0.811, 0.224], ["Ti", 0.837, 0.6783, 0.349], ["O", 0.6144, 0.9609, 0.3753], ["Ti", 0.6507, 0.1533, 0.8447], ["O", 0.1705, 0.8246, 0.0197], ["O", 0.9955, 0.9586, 0.1171], ["O", 0.2021, 0.644, 0.5584], ["O", 0.723, 0.4544, 0.6831], ["Ti", 0.7226, 0.4696, 0.1522], ["Ti", 0.1428, 0.979, 0.0324], ["Ti", 0.643, 0.0945, 0.4641], ["Ta", 0.2233, 0.0764, 0.428], ["O", 0.4369, 0.6525, 0.396], ["Ta", 0.4069, 0.1629, 0.677], ["O", 0.9955, 0.6902, 0.0866], ["O", 0.2005, 0.5571, 0.7877], ["O", 0.6548, 0.7187, 0.3504], ["O", 0.2263, 0.791, 0.3906], ["Ti", 0.2368, 0.4528, 0.9095], ["O", 0.7857, 0.0522, 0.5367], ["Ti", 0.5344, 0.4362, 0.97], ["O", 0.8116, 0.8166, 0.9599]]}, "structure_after_r2scan": {"lattice_angstrom": [[10.858, 0.144, 0.125], [0.144, 11.029, -0.003], [0.125, -0.003, 10.851]], "sites_fractional": [["O", 0.4823, 0.1213, 0.181], ["Ti", 0.2652, 0.7262, 0.6662], ["O", 0.2926, 0.6661, 0.9869], ["O", 0.2257, 0.2821, 0.8139], ["Ti", 0.677, 0.868, 0.2988], ["Ti", 0.1491, 0.6271, 0.3497], ["O", 0.6441, 0.4735, 0.2831], ["O", 0.1035, 0.0297, 0.8852], ["O", 0.6366, 0.9591, 0.1436], ["O", 0.8654, 0.5296, 0.2236], ["Ta", 0.3708, 0.774, 0.3918], ["O", 0.2848, 0.9891, 0.0969], ["Ti", 0.9173, 0.8191, 0.0683], ["O", 0.5568, 0.1842, 0.6587], ["O", 0.6237, 0.2142, 0.353], ["Ta", 0.9696, 0.1511, 0.2086], ["Ta", 0.8083, 0.8968, 0.5748], ["O", 0.8662, 0.7353, 0.6305], ["Ti", 0.535, 0.7668, 0.6906], ["O", 0.7819, 0.2187, 0.77], ["O", 0.6067, 0.3507, 0.8504], ["Ta", 0.1213, 0.6272, 0.0225], ["O", 0.1782, 0.2385, 0.501], ["O", 0.3964, 0.1333, 0.511], ["O", 0.1148, 0.0955, 0.306], ["O", 0.0361, 0.1637, 0.7215], ["O", 0.748, 0.4691, 0.992], ["O", 0.0648, 0.1721, 0.0621], ["O", 0.1399, 0.4859, 0.9256], ["O", 0.9938, 0.6823, 0.3809], ["Ta", 0.4388, 0.9597, 0.1703], ["O", 0.37, 0.3956, 0.9829], ["O", 0.1562, 0.979, 0.529], ["O", 0.4069, 0.806, 0.5672], ["O", 0.5991, 0.33, 0.1182], ["O", 0.9161, 0.2782, 0.542], ["O", 0.4789, 0.8562, 0.0205], ["O", 0.8248, 0.8779, 0.4099], ["O", 0.5027, 0.8168, 0.2653], ["Ti", 0.0809, 0.213, 0.8766], ["Ta", 0.5544, 0.4481, 0.7016], ["Ta", 0.6618, 0.16, 0.1718], ["O", 0.9047, 0.5276, 0.8003], ["O", 0.8086, 0.0814, 0.2449], ["O", 0.5714, 0.6149, 0.6256], ["Ti", 0.6452, 0.8913, 0.9477], ["O", 0.0137, 0.4918, 0.5696], ["Ti", 0.1145, 0.988, 0.7089], ["Ti", 0.8133, 0.3968, 0.8511], ["O", 0.126, 0.578, 0.1803], ["O", 0.1698, 0.4679, 0.389], ["O", 0.6771, 0.143, 0.9962], ["O", 0.342, 0.9606, 0.3378], ["O", 0.2705, 0.0577, 0.7125], ["O", 0.9985, 0.2965, 0.3084], ["Ti", 0.877, 0.1585, 0.6441], ["Ta", 0.0591, 0.3527, 0.4567], ["O", 0.8266, 0.2732, 0.1525], ["O", 0.3939, 0.369, 0.7002], ["O", 0.5606, 0.4105, 0.5271], ["Ta", 0.6044, 0.5453, 0.428], ["O", 0.4483, 0.1611, 0.8576], ["O", 0.4704, 0.541, 0.8348], ["O", 0.9367, 0.98, 0.6586], ["O", 0.5259, 0.5898, 0.0544], ["O", 0.39, 0.7675, 0.7864], ["Ta", 0.8717, 0.564, 0.6339], ["O", 0.6446, 0.8683, 0.6202], ["O", 0.9505, 0.3133, 0.9002], ["O", 0.1421, 0.8266, 0.7279], ["O", 0.6107, 0.7541, 0.853], ["O", 0.7858, 0.5495, 0.4736], ["O", 0.6295, 0.9925, 0.8231], ["Ti", 0.4496, 0.6971, 0.9483], ["O", 0.8137, 0.7801, 0.2006], ["Ti", 0.8428, 0.6545, 0.3252], ["O", 0.5971, 0.9813, 0.3985], ["Ti", 0.6222, 0.1601, 0.8357], ["O", 0.1036, 0.8158, 0.0222], ["O", 0.9873, 0.9718, 0.1419], ["O", 0.2267, 0.7, 0.4937], ["O", 0.7375, 0.4509, 0.6906], ["Ti", 0.7572, 0.4245, 0.1534], ["Ti", 0.1297, 0.9778, 0.0432], ["Ti", 0.5858, 0.1261, 0.4819], ["Ta", 0.237, 0.0802, 0.4296], ["O", 0.4492, 0.6194, 0.3943], ["Ta", 0.3763, 0.1891, 0.7063], ["O", 0.9477, 0.6643, 0.0153], ["O", 0.2522, 0.578, 0.726], ["O", 0.6739, 0.7112, 0.373], ["O", 0.2546, 0.7424, 0.2732], ["Ti", 0.2868, 0.4493, 0.843], ["O", 0.7534, 0.0761, 0.555], ["Ti", 0.527, 0.4334, 0.9982], ["O", 0.8134, 0.8785, 0.9586]]}, "run_times": ["r²SCAN and HSE06 on the channel's crystal in our DFT code (8 atoms): 26 s on 16 vCPUs (Intel Xeon).", "melt, quench and vibrations of the glass with PET-MAD, 6 runs (96 atoms): 2,387 to 5,076 s each on 4 vCPUs (AMD EPYC).", "r²SCAN relaxation of the glass in our DFT code, 6 runs (96 atoms): 138 to 1,057 s each on 16 vCPUs (AMD EPYC, Intel Xeon).", "levels of the glass in our DFT code, once with HSE06 and twice with dielectric-dependent PBE0, 6 runs (96 atoms): 223 to 655 s each on 16 vCPUs (AMD EPYC, Intel Xeon).", "melt and quench of the insulator on the channel with PET-MAD, 10 runs (216 atoms): 521 to 1,185 s each on 16 vCPUs (AMD EPYC, Intel Xeon).", "r²SCAN relaxation of the stack in our DFT code, 10 runs (216 atoms): 152 to 399 s each on 16 vCPUs (AMD EPYC, Intel Xeon)."]}